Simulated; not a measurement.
{"formula": "ZnO", "space_group": "F-43m", "property": "point defect", "of": {"defect": "Cr on Zn's site"}, "method": {"name": "HSE06 supercell at one k-point, with the atoms held where r²SCAN left them after a search in PBEsol, and corrected for its size", "program": "VASP 6.6.1, with our DFT code for the band gap and the permittivities, and pydefect 0.10.1 for the correction", "known_error": "Twelve levels of V to Ni in five semiconductors, none an oxide or halide, lay 0.2 eV too near the valence band on average and up to 0.75."}, "notes": ["Only the nearest neighbours are listed, so longer bonds may be left out.", "The remaining notes are on the crystal's structure and ground state.", "A real form can lie above another if it is made at high pressure or temperature. DFT can also misrank two forms, as r²SCAN puts rutile above anatase, and hcp Co above bcc.", "The gap of an oxide of Zn, Cd, In or tetravalent Sn in r²SCAN is often half the real one."], "caution": "Some of these results are doubtful; see the notes after them.", "values": {"host_band_gap_eV": 2.4, "stable_charges": [2, 1, 0], "further_charges_may_be_stable": true, "transition_levels": [{"charges": "+2/+1", "above_valence_band_eV": 1.4, "below_conduction_band_eV": 1.0}, {"charges": "+1/0", "above_valence_band_eV": null, "below_conduction_band_eV": null}]}, "structure": {"cell": {"a": 4.553}, "sites": [["Zn", "4a", 0, 0, 0], ["O", "4c", 0.25, 0.25, 0.25]], "relaxed_in": "r²SCAN", "starting_structure": "a calculated one from the Materials Project"}, "ground_state": {"method": "r²SCAN", "program": "our DFT code", "energy_above_hull_meV_per_atom": 9, "magnetic_order": "none"}, "notes_on_the_results": {"notes": ["Charges from +4 to 0 were calculated, in a supercell of 54 atoms whose images lie 9.7 Å apart. There, at one mean-value k-point, away from Γ, VASP relaxed 28 defect structures with PBEsol, and then, with r²SCAN, the best at each charge that the defect held. A relaxation stops, often at its first step in the second functional, once it is predicted to gain under 4 meV more in the first or 8 meV in the second, and that gain is counted. One that runs out of steps may have up to 50 meV left. The size correction (after Kumagai and Oba) uses a static permittivity of 9.3.", "VASP then ran HSE06 on four of the defect's structures and on the perfect cell, with the atoms held. Those are the states that were stable in r²SCAN or might become so, and the hybrid hasn't tested any other charge. The valence-band top is the perfect cell's highest level, moved by r²SCAN's step from its k-point to the true top, and the gap of 2.4 eV is HSE06's by our DFT code.", "As the Fermi level rises through the gap, the defect's charge goes from +2 to +1, then 0. (+2/+1) lies 1.40 eV above the valence-band top and 1.00 eV below the conduction-band bottom. (+1/0) isn't settled: at a charge of 0, a further electron may well be held like the one before it, but this method can't show by how much. It isn't known whether the defect can turn negative.", "Counting from the valence-band top, the study from r²SCAN's energies, in the same gap, has (+2/+1) at 1.73 eV; (+1/0) not settled.", "At a charge of +2, with two unpaired electrons and 97% of the atoms' spin on one Cr, it has 4 O at 1.80 Å, where Zn had 4 O at 1.97 Å. At a charge of +1, with three unpaired electrons and 97% of the atoms' spin on one Cr, it has 4 O at 1.90 to 1.93 Å, where Zn had 4 O at 1.97 Å.", "In HSE06 some of the charge is in a band at a charge of 0, so that state is left out.", "At a charge of +2 and 0 at least one starting structure didn't settle, or rearranged the whole cell, and is left out. Where Cr has a partly filled d or f shell, its levels are less sure, since its structures and spins are r²SCAN's, and a hybrid too can misplace such a shell.", "These further numbers aren't settled. A state at a charge of 0 isn't counted, since some of the charge is in a band. If it is counted, then by HSE06's own states, at +3, +2, +1 and 0, (+1/0) lies 0.85 eV inside the conduction band. The energy of so spread an electron depends on the cell. At its one k-point, the perfect crystal's lowest empty level lies 1.24 eV above the conduction-band bottom, and the electron gains up to 0.21 eV by exchange with itself.", "HSE06 often makes so wide a gap too narrow, by a few tenths of an eV or, in the widest, by over 2 eV, so levels may lie further from one edge or both than is given, and one just inside the true gap may be missed.", "The remaining notes are on the crystal's structure and ground state.", "The crystal lies 9 meV per atom above another structure of this formula, a measured one (COD 2300450) in space group P6_3mc."]}, "run_times": {"this_property": ["Our DFT code, r²SCAN single point (2 atoms, 7×7×7 k-mesh): 4 s on 4 vCPUs (AMD EPYC).", "Our DFT code, HSE06 single point (2 atoms, 9×9×9 k-mesh): 6 s on 16 vCPUs (AMD EPYC).", "Our DFT code, r²SCAN single point with band energies (2 atoms, 9×9×9 k-mesh, bands at 4 k-points): 6 s on 4 vCPUs (Intel Xeon).", "Our DFT code, r²SCAN DFPT Γ-point phonons, permittivity and Born charges with their ground state (2 atoms, 10×10×10 k-mesh, further k-points of its own for the field's response): 13 s on 4 vCPUs (AMD EPYC).", "pydefect, finite-size charge corrections, 25 runs: 2 to 3 s each on 4 vCPUs, summing to 51 s.", "Its runs, timed or not, include those on the perfect crystal, and the semilocal search for the defect's structures."]}}